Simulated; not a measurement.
{"material": "amorphous Ti₃₃Pb₂₈Nb₂₀Si₁₉ oxide", "family": "optical oxide films and glasses", "design": {"base": "Ti", "second": "Pb", "second_percent": 28, "third": "Si", "third_percent": 19, "fourth": "Nb", "fourth_percent": 20}, "nominal_atomic_percent": {"Nb": 7.09, "O": 64.54, "Pb": 9.93, "Si": 6.74, "Ti": 11.7}, "method": "One cell of this glass, which learned potentials quenched from the melt and DFT then relaxed. One cell's values scatter about the glass's. Springs kept the hot anions from pairing. So fast a quench leaves more disorder than a real glass has, and the composition may really crystallise or unmix. VASP then calculated the cells in r²SCAN+rVV10 at one k-point, without spin. A cell counts as relaxed if no force is over 0.15 eV/Å. A learned potential proposes how the ions follow a strain or a field, and directions in which it slides are pinned. That can leave one cell's modulus a fifth too high. The moduli are Voigt's averages, an upper bound. Neighbours are counted within 1.32 times the cation's usual distance to its three nearest anions, and their means are over the cations. The mean bond length averages each kind of bond's median. The formation energy is from the elements' crystals and molecules, whose runs had their own cutoff and k-meshes, with no correction. The electrons' responses are plain r²SCAN's. The spectrum is of independent electrons on a finer mesh, with the empty bands raised by HSE06's shift. Tauc's line is fitted where α is 30,000 to 200,000 per cm, and no gap is given where it ends well below the cells' lowest transitions. The index is at 633 nm, from ε∞ in a finite field, with that spectrum's dispersion.", "check_against_measurements": {"summary": "Against measurements on dense films and bulk glasses of oxides and oxynitrides, this method's mean error, and its root-mean-square error in a change, were: density 1% low and 5% (45 cases); Young's modulus 18% low and 21% (29 cases); index 1% high and 3% (34 cases); dielectric constant κ 3% low and 37% (76 cases); Tauc gap 13% low and 23% (31 cases, and 1 with no value). Over amorphous materials of all sorts, they were 1% high and 2% for 50 bond lengths, and 1% high and 13% for 53 coordination numbers. No formation energy or thermal conductivity was compared.", "properties": {"density": {"bar": "met", "least_change_taken_as_resolved": "12%"}, "Young's modulus": {"bar": "missed, with an error in a change of 21% (23% among films), against a bar of 11% and 64% for predicting no change", "least_change_taken_as_resolved": "26%"}, "refractive index": {"bar": "missed, with an error in a change of 4.1% among films, against a bar of 3.5% and 19% for predicting no change", "least_change_taken_as_resolved": "7%"}, "dielectric constant κ": {"bar": "missed, with an error in a change of 37% (45% among films), against a bar of 15% and 90% for predicting no change", "least_change_taken_as_resolved": "57%"}, "Tauc gap": {"bar": "missed, with an error in a change of 23%, against a bar of 9% and 39% for predicting no change", "least_change_taken_as_resolved": "26%"}, "mean bond length": {"bar": "missed, with an error in a change of 2.7% among films, against a bar of 2% and 22% for predicting no change", "least_change_taken_as_resolved": "4%"}, "mean coordination number": {"bar": "missed, with an error in a change of 13% (15% among films), against a bar of 10% and 69% for predicting no change", "least_change_taken_as_resolved": "17%"}}}, "atoms_in_the_cell": {"Nb": 8, "O": 66, "Pb": 10, "Si": 7, "Ti": 11}, "density_g_per_cm3": 5.103, "youngs_modulus_gpa": 59.158, "mean_coordination": 5.222, "mean_bond_length_angstrom": 2.097, "formation_energy_ev_per_atom": -2.741, "bulk_modulus_gpa": 51.795, "shear_modulus_gpa": 22.585, "failures": [], "structure_from_the_learned_potential": {"cubic_cell_side_angstrom": 11.447, "positions_angstrom": {"Nb": [[3.404, 6.208, 0.306], [4.267, 9.715, 0.428], [2.046, 2.0, 4.563], [10.756, 0.196, 5.088], [6.154, 4.01, 6.649], [5.813, 3.579, 0.89], [0.934, 5.187, 9.35], [4.956, 8.208, 3.757]], "O": [[9.414, 10.271, 4.657], [3.632, 10.023, 3.99], [6.752, 8.872, 3.587], [10.259, 1.134, 3.505], [11.118, 5.775, 8.048], [0.152, 8.484, 0.219], [2.009, 1.14, 2.938], [5.505, 11.043, 0.837], [4.808, 2.715, 7.607], [2.65, 3.699, 4.183], [4.93, 8.553, 5.659], [5.032, 5.439, 0.843], [2.78, 6.027, 2.185], [5.486, 8.789, 10.687], [7.189, 0.747, 8.202], [2.223, 4.951, 11.07], [4.709, 4.765, 5.536], [2.875, 10.674, 1.381], [8.665, 6.662, 3.546], [2.971, 10.085, 10.244], [3.229, 7.029, 4.381], [11.298, 8.266, 6.938], [8.311, 11.437, 2.089], [7.41, 4.836, 5.45], [8.894, 8.515, 10.713], [6.205, 1.895, 5.913], [7.07, 6.866, 9.879], [0.014, 3.696, 10.019], [1.508, 7.079, 9.578], [9.674, 1.728, 8.626], [2.389, 9.177, 6.511], [4.193, 2.56, 0.749], [6.822, 2.022, 1.444], [9.101, 7.458, 8.273], [9.847, 6.388, 5.92], [3.212, 0.87, 5.486], [5.077, 10.864, 6.74], [0.53, 9.635, 9.199], [0.41, 1.91, 5.498], [7.593, 4.458, 1.648], [2.212, 11.258, 7.931], [4.386, 6.506, 10.012], [0.659, 6.299, 3.826], [9.176, 8.997, 2.089], [0.808, 10.737, 4.526], [1.626, 8.518, 2.824], [2.89, 8.028, 0.214], [7.78, 3.246, 7.634], [4.474, 0.538, 9.185], [5.387, 8.076, 8.156], [5.748, 5.145, 7.966], [5.108, 3.713, 2.971], [2.124, 4.442, 8.257], [8.74, 1.219, 6.085], [7.003, 11.324, 4.429], [9.63, 4.077, 3.543], [9.795, 11.078, 0.04], [0.103, 10.798, 1.893], [2.056, 1.206, 10.134], [9.68, 2.281, 1.146], [5.502, 6.449, 3.429], [4.647, 8.58, 1.906], [9.494, 5.932, 10.463], [6.383, 3.51, 10.606], [11.059, 11.148, 6.959], [7.669, 2.353, 3.862]], "Pb": [[7.366, 0.489, 11.249], [0.492, 1.89, 8.257], [4.315, 3.916, 9.4], [3.553, 7.051, 6.878], [9.083, 3.728, 10.284], [6.732, 9.239, 6.827], [1.927, 2.416, 0.582], [5.006, 1.046, 2.681], [7.339, 6.813, 1.759], [10.672, 7.968, 4.107]], "Si": [[7.424, 1.309, 5.032], [10.361, 7.005, 7.331], [8.679, 7.154, 9.84], [8.406, 1.752, 7.668], [1.987, 6.975, 3.298], [5.605, 7.529, 9.652], [2.92, 0.053, 9.376]], "Ti": [[9.999, 9.32, 0.47], [1.671, 10.384, 2.72], [8.12, 10.122, 3.359], [0.811, 9.84, 7.462], [8.939, 5.347, 4.673], [4.195, 4.914, 3.825], [10.054, 0.57, 1.723], [3.532, 10.411, 5.756], [5.437, 0.989, 7.649], [1.451, 8.638, 10.449], [8.56, 3.106, 2.464]]}}, "structure_relaxed_by_dft": {"cubic_cell_side_angstrom": 11.434, "positions_angstrom": {"Nb": [[2.95, 6.096, 0.388], [4.291, 9.657, 0.257], [2.456, 1.993, 4.83], [10.852, 0.344, 5.045], [6.005, 4.047, 6.629], [6.136, 3.269, 1.062], [0.995, 5.11, 9.355], [5.122, 8.103, 3.561]], "O": [[9.501, 10.457, 4.569], [3.746, 10.051, 3.884], [6.796, 8.93, 3.676], [10.318, 1.392, 3.507], [0.072, 6.195, 8.072], [0.099, 8.726, 0.296], [2.418, 1.04, 3.279], [5.623, 10.93, 0.542], [4.595, 2.764, 7.401], [3.036, 3.609, 4.157], [4.732, 8.344, 5.493], [4.07, 5.276, 1.588], [1.64, 6.319, 1.782], [5.299, 8.752, 10.358], [6.837, 0.839, 8.05], [2.195, 4.512, 11.02], [4.764, 5.037, 5.428], [3.112, 10.799, 1.444], [8.787, 6.571, 3.567], [2.798, 10.208, 10.313], [3.391, 6.842, 3.713], [11.029, 8.494, 6.717], [8.45, 0.128, 2.164], [7.399, 4.779, 5.479], [8.604, 8.622, 10.659], [6.105, 2.037, 5.712], [6.911, 6.939, 9.537], [11.189, 3.82, 9.763], [1.456, 6.782, 10.285], [9.301, 1.555, 8.756], [2.32, 9.305, 6.494], [4.447, 2.363, 0.841], [7.199, 1.916, 0.386], [9.19, 7.46, 8.395], [9.803, 6.35, 6.1], [3.52, 0.729, 5.85], [5.217, 10.565, 6.718], [0.657, 9.119, 9.002], [0.72, 1.951, 5.52], [8.07, 4.165, 1.757], [1.745, 11.362, 8.17], [4.327, 6.288, 10.311], [0.873, 6.613, 4.375], [9.125, 9.039, 2.054], [0.83, 10.755, 4.541], [1.587, 8.689, 2.879], [2.933, 8.118, 0.262], [7.575, 3.308, 7.721], [4.216, 0.552, 8.912], [4.858, 7.712, 8.039], [5.534, 5.11, 8.0], [5.596, 3.664, 2.984], [2.279, 4.447, 8.269], [8.623, 1.398, 6.096], [7.01, 11.384, 4.412], [9.986, 4.1, 3.952], [9.79, 11.068, 0.036], [0.378, 11.165, 1.884], [2.045, 1.418, 10.245], [10.114, 2.361, 1.156], [5.841, 6.393, 3.339], [4.865, 8.605, 1.771], [9.142, 6.039, 10.724], [6.235, 4.463, 11.174], [10.939, 11.251, 6.897], [7.805, 2.348, 3.704]], "Pb": [[7.465, 0.051, 10.567], [0.155, 1.842, 8.285], [4.308, 3.771, 9.518], [3.317, 6.608, 6.53], [8.891, 3.737, 10.546], [6.522, 8.746, 6.879], [2.119, 2.415, 0.814], [4.923, 0.568, 2.528], [7.654, 6.489, 1.64], [10.629, 8.082, 4.259]], "Si": [[7.394, 1.424, 4.947], [10.41, 7.144, 7.377], [8.484, 7.199, 9.843], [8.14, 1.79, 7.675], [1.847, 7.084, 3.208], [5.329, 7.319, 9.542], [2.719, 0.184, 9.444]], "Ti": [[9.815, 9.293, 0.416], [1.837, 10.5, 2.762], [8.155, 10.26, 3.357], [0.775, 9.883, 7.374], [8.958, 5.349, 4.829], [4.5, 4.903, 3.549], [10.195, 0.627, 1.636], [3.725, 10.137, 5.692], [5.095, 0.976, 7.323], [1.432, 8.609, 10.567], [9.191, 3.046, 2.765]]}}, "run_times": ["melt and quench on the learned potential PET-MAD-S 1.6 (with VASP's single points, to correct its pressure), 6 runs (98 to 102 atoms): 4,788 to 9,299 s each on 4 vCPUs (AMD EPYC).", "r²SCAN+rVV10 relaxation in VASP, 6 runs (98 to 102 atoms): 460 to 4,629 s each on 16 vCPUs (AMD EPYC, Intel Xeon).", "r²SCAN response to a field in VASP, 4 runs (98 to 102 atoms): 2,297 to 3,839 s each on 16 vCPUs (AMD EPYC).", "r²SCAN response to a field in VASP (again, by damped steps, as the Born charges had missed their sum rule), 4 runs (98 to 102 atoms): 2,121 to 5,799 s each on 16 vCPUs (AMD EPYC, Intel Xeon).", "r²SCAN+rVV10 force constants in VASP, 4 runs (98 to 102 atoms): 626 to 1,550 s each on 16 vCPUs (AMD EPYC, Intel Xeon).", "r²SCAN+rVV10 elastic constants in VASP, 6 runs (98 to 102 atoms): 904 to 3,006 s each on 16 vCPUs (AMD EPYC, Intel Xeon).", "HSE06 levels in VASP, 4 runs (98 to 102 atoms): 285 to 459 s each on 16 vCPUs (AMD EPYC, Intel Xeon).", "r²SCAN optical spectrum in VASP, 4 runs (98 to 102 atoms): 677 to 1,287 s each on 16 vCPUs (AMD EPYC, Intel Xeon)."]}